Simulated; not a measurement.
{"formula": "Y5Ru4Sn", "space_group": "P4/mmm", "property": "electric field gradients and quadrupole couplings", "method": {"name": "r²SCAN", "program": "dft", "known_error": "In our tests on 74 crystals, 83 quadrupole couplings of various elements lay typically 10% from the measured ones, and within 25% four times in five, though small ones can be far off."}, "notes": ["The gradients are for atoms at rest. Vzz is the tensor's principal value of largest size. A coupling is the size of eQVzz/h, for the isotope's tabulated quadrupole moment Q (Stone, IAEA, INDC(NDS)-0833, 2021). A site's number counts its element's sites in the structure's order.", "Spin–orbit coupling is left out, which can move the gradients at and beside Sn. In our tests it moved some heavy elements' by next to nothing, and Bi's in Bi₂Se₃ by over half."], "caution": "Some of these results are doubtful; see the notes after them.", "values": {"sites": {"Y1": {"Vzz_1e21_V_per_m2": 1.07, "asymmetry": 0.0}, "Y2": {"Vzz_1e21_V_per_m2": 0.4, "asymmetry": 0.0}, "Y3": {"Vzz_1e21_V_per_m2": 1.52, "asymmetry": 0.0}, "Ru1": {"Vzz_1e21_V_per_m2": -0.75, "asymmetry": 0.0, "Vzz_axis": "along c", "isotope": "101Ru", "quadrupole_coupling_size_MHz": 8.39, "highest_NQR_line_MHz": 2.52}, "Ru2": {"Vzz_1e21_V_per_m2": 4.17, "asymmetry": 0.0, "Vzz_axis": "along c", "isotope": "101Ru", "quadrupole_coupling_size_MHz": 46.4, "highest_NQR_line_MHz": 13.9}, "Sn": {"Vzz_1e21_V_per_m2": -12.0, "asymmetry": 0.0}}}, "structure": {"cell": {"a": 3.432, "c": 17.789}, "sites": [["Y", "1a", 0, 0, 0], ["Y", "2g", 0, 0, 0.1885], ["Y", "2g", 0, 0, 0.3753], ["Ru", "2h", 0.5, 0.5, 0.0952], ["Ru", "2h", 0.5, 0.5, 0.2861], ["Sn", "1d", 0.5, 0.5, 0.5]], "relaxed_in": "r²SCAN", "starting_structure": "a calculated one from the Alexandria database"}, "ground_state": {"method": "r²SCAN", "program": "dft", "energy_above_hull_meV_per_atom": 62, "magnetic_order": "none"}, "notes_on_the_results": {"notes": ["At Ru1, a coarser mesh of k-points changes the gradient by 8%.", "By Löwdin's projections, Ru1's d orbitals hold 7.57 electrons, and dxy + dx²−y² − (dxz + dyz)/2 − dz² is +0.02, with z along the axis of Vzz; Ru2's d orbitals hold 7.55 electrons, and dxy + dx²−y² − (dxz + dyz)/2 − dz² is −0.05, with z along the axis of Vzz. These counts move charge from anions to cations, so they compare only between sites with like neighbours, and to about 0.03 electron. A positive imbalance makes Vzz more positive, but uneven p orbitals, which aren't counted, often outweigh it.", "At Y1, Y2, Y3 and Sn, a coarser mesh of k-points may change the gradient by up to a quarter, or by 0.04 × 10²¹ V/m² where it is small."]}, "run_times": {"this_property": ["r²SCAN single point with electric field gradients (10 atoms, 1,944 k-points): 12 s on 16 vCPUs (AMD EPYC).", "r²SCAN single point with electric field gradients (10 atoms, 900 k-points): 60 s on 4 vCPUs (Intel Xeon).", "r²SCAN single point (10 atoms, 392 k-points): 53 s on 4 vCPUs (Intel Xeon).", "Together these used 11 vCPU-minutes."]}}